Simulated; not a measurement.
{"formula": "Ba2Ir3PdSn4", "space_group": "P-4m2", "property": "plasma frequency and Fermi velocity", "method": {"name": "r²SCAN", "program": "The DFT code and BoltzTraP2 26.3.1", "known_error": "In our tests on 28 metals, its plasma frequencies missed the measured ones by 13% in the median and were mostly too high, most of all in the magnets Fe and FeSn, at 1.7 and 2.6 times the measured."}, "notes": ["BoltzTraP2 interpolated the bands from 594 irreducible k-points. The sums over the Fermi surface are at 300 K, without spin–orbit coupling. The plasma frequency is Drude's, unscreened. All electrons are taken to have one mean free path λ, which isn't calculated. Correlations that make electrons heavier are left out."], "structure": {"cell": {"a": 4.724, "c": 10.596}, "sites": [["Ba", "2g", 0, 0.5, 0.2448], ["Ir", "1a", 0, 0, 0], ["Ir", "2g", 0, 0.5, 0.6258], ["Pd", "1b", 0.5, 0.5, 0], ["Sn", "1c", 0.5, 0.5, 0.5], ["Sn", "1d", 0, 0, 0.5], ["Sn", "2g", 0, 0.5, 0.8784]], "relaxed_in": "r²SCAN", "starting_structure": "a calculated one from the Alexandria database"}, "values": {"plasma_frequency_eV": 3.39, "rms_fermi_velocity_1e5_m_per_s": 3.92, "resistivity_times_mean_free_path_1e-16_ohm_m2": 18.2, "lowest_plasma_frequency_eV": 1.69, "highest_plasma_frequency_eV": 3.98, "resistivity_times_mean_free_path_along_best_axis_1e-16_ohm_m2": 13.4, "resistivity_times_mean_free_path_along_worst_axis_1e-16_ohm_m2": 66.7}, "ground_state": {"method": "r²SCAN", "program": "dft", "energy_above_hull_meV_per_atom": 20, "magnetic_order": "none"}, "notes_on_the_results": {"notes": ["The plasma frequency is 3.98 eV in the ab plane and 1.69 along c, with a root mean square of 3.39. On their own k-mesh, these sums have 0.68 states per eV and atom at the Fermi level.", "The resistivity times λ is 13.4 × 10⁻¹⁶ Ω m² in the ab plane and 66.7 along c, with a harmonic mean of 18.2."]}, "run_times": {"this_property": ["r²SCAN single point with band energies (10 atoms, 196 k-points, bands at 40 k-points): 61 s on 4 vCPUs (AMD EPYC).", "r²SCAN single point with band energies, 6 runs (10 atoms, 196 k-points): from 19 s (bands at 105 k-points) to 42 s (bands at 320 k-points) on 16 vCPUs, summing to 3.3 min.", "BoltzTraP2, band interpolation and Boltzmann transport, 4 runs (10 atoms, 9 bands): from 4 s (40 irreducible k-points) to 6 s (594 irreducible k-points) on 4 vCPUs (AMD EPYC), summing to 20 s.", "Together these used 58 vCPU-minutes."]}}